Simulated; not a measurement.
{"formula": "ScPdIn5", "space_group": "P4/mmm", "property": "orbital make-up of the electronic states", "method": {"name": "r²SCAN, with Löwdin's projections of the states", "program": "our DFT code", "known_error": "In our tests on 61 crystals, our DFT code and VASP agreed within 0.05 eV on a centre and 1 point on a share nine times in ten, but another choice of orbitals often changes a share by 10 to 60% of itself, and typically moves a centre by 0.1 eV, or by 0.3 for an early metal's d and 0.7 for a metal's p."}, "notes": ["Our DFT code projects the states on free atoms' orbitals, made orthogonal by Löwdin's method, and our own script averages over energy, so counts and shares are approximate.", "A shell's centre is the mean energy of the middle 80% of its filled states, over all its element's atoms, and its marks are the means around their 10% and 90% points. Its count includes its share of the bonds, so a formally empty shell has one too.", "Energies are from the Fermi level, and states are counted down to −12 eV, or −17 for Sc 3d, In 5s and In 5p. A shell may have gaps between its marks, so its centre is a mean and needn't be a level. Weight in a distant band can pull a mark far out, and the centre too.", "Densities of states are of both spins, and are converged to about 5%, except beside narrow peaks and in dips. Those at the Fermi level are averaged over about 0.1 eV, so beside a steep edge they take in its tail.", "The rest of the states lies in shells that aren't named, such as most elements' outer s, or in no orbital, as between the atoms. Most metals' empty p shells aren't projected on, so their neighbours' counts and shares take in part of that weight.", "The d shell of Sc is wide enough to take in part of the neighbours' states, so its weight in the filled states and at the Fermi level can be too high.", "These states are calculated without spin–orbit coupling, which would split In 5p."], "structure": {"cell": {"a": 4.644, "c": 7.24}, "sites": [["Sc", "1a", 0, 0, 0], ["Pd", "1b", 0, 0, 0.5], ["In", "1c", 0.5, 0.5, 0], ["In", "4i", 0, 0.5, 0.2898]], "relaxed_in": "r²SCAN", "starting_structure": "a calculated one from the Alexandria database"}, "values": {"filled_shells": {"Sc 3d": {"electrons_per_atom": 2.0, "centre_eV": -1.94, "lower_mark_eV": -5.4, "upper_mark_eV": -0.3}, "Pd 4d": {"electrons_per_atom": 9.3, "centre_eV": -3.84, "lower_mark_eV": -5.1, "upper_mark_eV": -2.5}, "In 5s": {"electrons_per_atom": 1.1, "centre_eV": -6.0, "lower_mark_eV": -9.0, "upper_mark_eV": -1.8}, "In 5p": {"electrons_per_atom": 2.0, "centre_eV": -3.64, "lower_mark_eV": -7.8, "upper_mark_eV": -0.9}}, "states_at_the_fermi_level_per_eV_per_atom": 0.38, "mean_states_per_eV_per_atom_in_ranges_from_the_fermi_level": {"−1.5 to 0 eV": 0.35, "−0.3 to 0 eV": 0.32, "0 to 0.3 eV": 0.39, "0 to 1.5 eV": 0.59}, "shares_at_the_fermi_level_percent": {"In 5p": 41, "Sc 3d": 26, "In 5s": 20, "Pd 4d": 7, "the rest": 5}, "states_at_the_fermi_level_per_eV_per_atom_of_its_element": {"Sc 3d": 0.71, "Pd 4d": 0.2, "In 5s": 0.11, "In 5p": 0.22}}, "ground_state": {"method": "r²SCAN", "program": "our DFT code", "energy_above_hull_meV_per_atom": 14, "magnetic_order": "none"}, "notes_on_the_results": {"notes": ["Within 1.5 eV of the Fermi level the density of states, per eV and atom and averaged over about 0.1 eV, is highest (0.87) at +1.35 eV. Within 1.5 eV of the Fermi level it is lowest (0.28) at −0.30 eV."]}, "run_times": {"this_property": ["Our DFT code, r²SCAN single point with density of states (7 atoms, 320 k-points, 1,764-point k-mesh for the density of states): 38 s on 4 vCPUs (AMD EPYC)."]}}